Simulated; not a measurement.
{"material": "amorphous Zn₅₃Sn₃₀Si₁₇ oxide", "nominal_atomic_percent": {"O": 59.51, "Si": 6.88, "Sn": 12.15, "Zn": 21.46}, "how_its_cells_were_made": "The learned potential PET-MAD-S 1.6 cooled 6 melts of about 100 atoms (starting temperature 2900 to 3800 K) at 63 to 83 K/ps, with its pressure corrected to DFT's, to 45% of their starting temperature, and then to 300 K in a few ps. VASP, in r²SCAN+rVV10 without spin, then relaxed each glass's atoms and volume at 0 K. Springs kept the hot anions from pairing. So fast a quench leaves more disorder than a real glass has, and the composition may really crystallise or unmix.", "cell": "Number 3 of 6. One cell's values scatter about the glass's.", "atoms_in_the_cell": {"O": 59, "Si": 7, "Sn": 12, "Zn": 21}, "structure": {"method": "A learned potential's quench, last relaxed in r²SCAN+rVV10 by our DFT code.", "cubic_cell_side_angstrom": 10.727, "positions_angstrom": {"O": [[9.19, 5.45, 10.38], [3.01, 7.0, 1.42], [7.46, 10.57, 7.12], [2.72, 7.31, 6.38], [8.26, 6.99, 3.24], [3.79, 3.71, 5.53], [5.97, 8.21, 4.02], [10.52, 0.47, 8.72], [10.08, 8.37, 9.22], [1.02, 5.24, 1.79], [7.01, 10.09, 10.14], [9.72, 2.85, 9.99], [3.54, 4.89, 2.93], [6.31, 10.45, 2.13], [5.67, 5.53, 6.25], [6.15, 7.57, 0.95], [2.65, 9.9, 5.96], [6.63, 4.79, 8.93], [6.82, 4.71, 1.26], [10.61, 0.96, 6.01], [7.87, 10.42, 4.5], [2.85, 1.0, 4.01], [4.85, 10.11, 8.53], [8.79, 8.95, 1.43], [0.47, 4.48, 7.65], [4.07, 9.71, 0.4], [6.59, 1.98, 9.89], [7.82, 1.86, 2.39], [10.45, 1.18, 2.67], [2.21, 9.88, 8.53], [10.72, 7.79, 5.99], [4.27, 4.62, 10.71], [6.73, 1.97, 5.37], [7.18, 4.68, 4.31], [1.58, 6.24, 9.32], [4.19, 7.51, 9.14], [1.1, 9.4, 0.9], [9.42, 0.43, 0.32], [10.19, 4.85, 5.28], [5.08, 2.67, 3.22], [1.76, 6.51, 3.84], [9.21, 2.5, 4.54], [4.79, 2.59, 7.7], [1.13, 1.4, 10.69], [8.57, 5.52, 7.4], [1.59, 3.8, 10.05], [5.38, 8.17, 6.82], [3.0, 9.12, 3.63], [9.62, 3.77, 2.35], [3.6, 2.06, 10.05], [2.51, 2.74, 1.67], [7.78, 7.67, 6.0], [2.06, 2.23, 7.0], [5.04, 10.58, 4.89], [7.07, 7.55, 9.24], [3.07, 4.52, 7.89], [0.04, 9.03, 3.7], [1.32, 3.36, 4.36], [8.99, 2.85, 7.05]], "Si": [[10.33, 1.35, 10.04], [1.65, 4.75, 8.72], [9.3, 2.27, 2.94], [3.44, 10.39, 4.58], [3.42, 3.11, 7.03], [2.35, 5.94, 2.43], [2.27, 2.54, 0.14]], "Sn": [[7.09, 8.56, 2.39], [3.6, 8.73, 7.59], [1.56, 8.21, 4.86], [5.52, 8.73, 10.13], [10.35, 10.06, 1.99], [5.28, 3.4, 9.52], [8.55, 1.12, 5.98], [3.07, 2.91, 3.56], [6.58, 9.31, 5.7], [6.34, 1.07, 3.61], [6.84, 6.54, 7.56], [0.22, 3.0, 6.02]], "Zn": [[6.68, 6.51, 4.59], [10.32, 6.14, 6.79], [5.77, 3.64, 5.16], [8.08, 5.07, 2.6], [0.24, 4.82, 3.55], [3.49, 0.18, 9.75], [10.4, 4.23, 0.58], [8.61, 9.13, 10.02], [8.64, 4.03, 8.8], [2.86, 8.97, 1.64], [3.35, 6.31, 10.37], [5.09, 4.46, 1.82], [7.22, 6.0, 10.62], [8.36, 4.28, 5.75], [1.19, 0.34, 7.29], [0.74, 9.53, 9.71], [10.44, 6.7, 9.86], [7.38, 0.88, 0.66], [3.81, 5.82, 6.19], [9.34, 7.91, 4.6], [6.45, 0.55, 8.59]]}}, "density": {"method": "The volume that VASP's r²SCAN+rVV10 gave after the learned potential's quench.", "known_error": "It was 4% from the measured density (root mean square) in 45 oxide glasses and dense films.", "g_per_cm3": 5.3}, "thermal_conductivity": {"method": "Calculated by the harmonic theory of Allen and Feldman, in r²SCAN+rVV10 without spin, by our plane-wave PAW DFT code. That relaxed the cell's atoms again at its volume, to 0.003 eV/Å, and found its force constants by perturbation theory, at 500 eV and Γ. They were interpolated to 4×4×4 wavevectors, with the long-ranged forces of the Born charges. A mode's diffusivity sums its couplings to the others by the heat flux, and we gave that sum's delta function a Gaussian's standard deviation of 1.1 meV, which is four spacings of the lower half of the modes. The modes have Bose–Einstein statistics, and the structure is frozen at every temperature. Anharmonicity, the long free paths of sound waves, any electrons' heat and a film's interfaces are left out.", "known_error": "It usually reads low, and it failed its check on films. For about 55 bulk oxide glasses at room temperature, it gave a median 0.8 of the measured value, and 0.65 to 1.1 for eight in ten. About a quarter of those were measured as diffusivities, which we multiplied by our own heat capacities. For 19 oxide and nitride films the median was 0.8 too, but that range was 0.5 to 1.6, and it predicted the changes between one laboratory's films no better than assuming none. In–Zn and In–Ga–Zn oxides read 0.45 to 0.75, and no oxide of Hf or Zr could be checked. Other temperatures are nearly unchecked, and the cold values can be much lower still, as Si₃N₄'s was at 100 K.", "at_300_k_w_per_m_k": 0.69, "along_x_y_and_z_at_300_k_w_per_m_k": [0.713, 0.667, 0.691], "by_temperature_w_per_m_k": {"100 K": 0.402, "150 K": 0.521, "200 K": 0.6, "250 K": 0.653, "300 K": 0.69, "400 K": 0.737, "500 K": 0.763, "600 K": 0.779}}, "dielectric_response": {"method": "Perturbation theory in r²SCAN+rVV10 by our DFT code, on a shifted 2×2×2 mesh, with the ions' part from the harmonic modes at Γ. One soft mode can dominate that part in a cell.", "known_error": "These weren't themselves checked against measurements. In 356 oxide cells both constants were a median 2% above those of a method in VASP, whose static constant erred by about 25% against measured oxides. That one was 1.6 to 1.8 times too high for five of nine films with much La or Zr, and only 0.4 to 0.6 of the four highest measured constants, those of Nb₂O₅, SrTa₂O₆, LaLuO₃ and a bismuth borate.", "electronic_dielectric_constant": 3.68, "static_dielectric_constant": 10.9, "mean_born_charges_e": {"O": -1.94, "Si": 3.29, "Sn": 3.93, "Zn": 2.12}}, "run_times": ["r²SCAN+rVV10 relaxation, perturbation theory with a field and Allen–Feldman sums in our DFT code (99 atoms): 620 s on 16 vCPUs (AMD EPYC)."]}